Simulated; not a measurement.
{"formula": "HfAu", "space_group": "P4/nmm", "property": "electric field gradients and quadrupole couplings", "method": {"name": "r²SCAN", "program": "dft", "known_error": "These runs use's own PAW data, which differ from the ground state's."}, "notes": ["The gradients are for atoms at rest. Vzz is the tensor's principal value of largest size. A coupling is the size of eQVzz/h, for the isotope's tabulated quadrupole moment Q (Stone, IAEA, INDC(NDS)-0833, 2021).", "Spin–orbit coupling is left out, which can move the gradients at and beside Hf and Au. In our tests it moved some heavy elements' by next to nothing, and Bi's in Bi₂Se₃ by over half."], "caution": "Some of these results are doubtful; see the notes after them.", "structure": {"origin_choice": 2, "cell": {"a": 3.491, "c": 6.33}, "sites": [["Hf", "2c", 0.25, 0.25, 0.1485], ["Au", "2c", 0.25, 0.25, 0.6278]], "relaxed_in": "r²SCAN", "starting_structure": "a calculated one from the Materials Project"}, "values": {"sites": {"Hf": {"Vzz_1e21_V_per_m2": 12.6, "asymmetry": 0.0, "isotope": "177Hf", "quadrupole_coupling_size_MHz": 1027, "highest_NQR_line_MHz": 220}, "Au": {"Vzz_1e21_V_per_m2": -17.8, "asymmetry": 0.0, "Vzz_axis": "along c (towards a neighbouring Hf)", "isotope": "197Au", "quadrupole_coupling_size_MHz": 236, "highest_NQR_line_MHz": 118}}}, "ground_state": {"method": "r²SCAN", "program": "dft", "energy_above_hull_meV_per_atom": 0, "magnetic_order": "none"}, "notes_on_the_results": {"notes": ["By Löwdin's projections in the DFT code, Au's d orbitals hold 9.55 electrons, and dxy + dx²−y² − (dxz + dyz)/2 − dz² is +0.03, with z along the axis of Vzz. These counts move charge from anions to cations, so they compare only between sites with like neighbours, and to about 0.03 electron. A positive imbalance makes Vzz more positive, but uneven p orbitals, which aren't counted, often outweigh it.", "The gradient at Au is less sure than the known error says. Those of linear gold(I) were 11 to 38% too small, and those of square-planar gold(III) up to 1.9 mm/s off, most of all where the measured one is near zero.", "At Hf, a coarser mesh of k-points may change the gradient by up to a quarter, or by 0.04 × 10²¹ V/m² where it is small."]}, "run_times": {"this_property": ["r²SCAN single point with electric field gradients (4 atoms, 12,696 k-points): 9.4 min on 4 vCPUs (Intel Xeon).", "r²SCAN single point with electric field gradients on a coarser k-mesh as a check (4 atoms, 5,202 k-points): 97 s on 4 vCPUs (Intel Xeon).", "r²SCAN single point (4 atoms, 2,744 k-points): 16 s on 4 vCPUs (AMD EPYC).", "Together these used 45 vCPU-minutes."]}}